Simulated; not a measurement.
{"formula": "K2MgZn2Se4", "space_group": "C2/m", "property": "relaxed structure and formation energy", "method": {"name": "r²SCAN+rVV10", "program": "dft"}, "notes": ["A learned potential took the relaxation's first steps, and DFT finished it. No distortion of lower symmetry was looked for, except any that an order of spins or orbitals brings, so the crystal may be unstable against one.", "The hull is built from a list of measured and predicted phases of these elements, in the same method. Most of those were relaxed by a learned potential and then loosely by DFT, which in a few left the potential's cell as it was.", "A label such as Se1 counts that element's sites, in the structure's order.", "The formation energy is relative to bcc K, hcp Mg, hcp Zn and trigonal Se.", "Our list of phases has no other structure of this formula, so none was compared.", "The gap in r²SCAN+rVV10 is typically 20 to 30% too narrow, by our tests."], "values": {"formation_energy_eV_per_atom": -1.198, "energy_above_hull_meV_per_atom": 0, "cohesive_energy_eV_per_atom": 3.18, "band_gap_eV": 2.49, "gap_is_direct": false, "least_direct_gap_eV": 2.55, "density_g_per_cm3": 4.12, "volume_Å3_per_atom": 24.58, "magnetic_order": "none", "dimensions_of_bonding": 3, "is_polar": false, "nearest_neighbours_Å": {"Zn–Se": 2.39, "Mg–Se": 2.71, "K–Se": 3.34}, "neighbours": {"K": "7 Se (2 at 3.34 and 5 at 3.38 Å)", "Mg": "6 Se (4 at 2.71 and 2 at 3.06 Å) [MgSe₆ octahedron, uneven bonds, angles 86 to 94°]", "Zn": "4 Se (1 at 2.39, 2 at 2.48 and 1 at 2.57 Å) and 2 Zn at 3.06 Å [ZnSe₄ tetrahedron, angles 105 to 113°]", "Se1": "3 Zn (2 at 2.48 and 1 at 2.57 Å), 1 Mg at 3.06 Å and 3 K at 3.38 Å", "Se2": "1 Zn at 2.39 Å, 2 Mg at 2.71 Å and 4 K (2 at 3.34 and 2 at 3.38 Å)"}, "shortest_distances_of_other_pairs_Å": {"Mg–Zn": 3.35, "K–K": 3.65, "K–Zn": 3.75, "Mg–Mg": 3.96, "K–Mg": 3.98}, "lowest_mixture_of_other_formulas": [{"formula": "K2Zn3Se4", "space_group": "Ibam", "share_of_atoms": 0.5, "formation_energy_eV_per_atom": -1.054, "structure_is_from": "the Materials Project"}, {"formula": "K2ZnSe2", "space_group": "Ibam", "share_of_atoms": 0.278, "formation_energy_eV_per_atom": -1.225, "structure_is_from": "the Materials Project"}, {"formula": "MgSe", "space_group": "Fm-3m", "share_of_atoms": 0.222, "formation_energy_eV_per_atom": -1.473, "structure_is_from": "the Materials Project"}], "energy_above_that_mixture_meV_per_atom": -4}, "structure": {"cell": {"a": 15.407, "b": 3.964, "c": 7.649, "beta": 108.75}, "sites": [["K", "4i", 0.1236, 0, 0.5439], ["Mg", "2a", 0, 0, 0], ["Zn", "4i", 0.3283, 0, 0.019], ["Se", "4i", 0.2082, 0, 0.1869], ["Se", "4i", 0.4816, 0, 0.2268]], "relaxed_in": "r²SCAN+rVV10", "before_relaxation": {"source": "a calculated one from the Alexandria database", "space_group": "C2/m", "cell": {"a": 15.747, "b": 4.026, "c": 7.767, "beta": 108.45}, "sites": [["K", "4i", 0.1237, 0, 0.5439], ["Mg", "2a", 0, 0, 0], ["Zn", "4i", 0.3287, 0, 0.0186], ["Se", "4i", 0.2086, 0, 0.1854], ["Se", "4i", 0.4811, 0, 0.224]]}}, "notes_on_the_results": {"notes": ["Through its 6 Se, Mg shares edges with 2 Mg and 4 Zn, and corners with 2 Zn. Through its 4 Se, Zn shares edges with 2 Mg and 2 Zn, and corners with 1 Mg and 2 Zn (Zn–Se–Zn 106°). That count leaves out K.", "The relaxed crystal is itself among the listed phases, one from Alexandria.", "No moments survive from a start with parallel spins.", "The band gap is indirect, from the zone-boundary point k = (0.5, 0.5, 0) to Γ. The least direct gap lies at Γ. Here k is in the reciprocal axes of the conventional cell."], "on_the_method": {"known_error": "On compounds with a large volume per atom in our tests, it missed measured formation enthalpies by 0.06 eV per atom and volumes by 1.7% on average. Its competing phases and elements may have used any of our builds. Put on one zero, their energies agreed within 0.13 meV per atom in nine of ten, but about one magnetic run in fifty ended in another state."}}, "run_times": {"relaxation_and_ground_state": ["The learned potential PET-MAD, first guess at the structure, which DFT may not use (9 atoms): 11 s on 4 vCPUs (AMD EPYC).", "r²SCAN+rVV10 single point (9 atoms, 48 k-points, spin-polarised): 23 s on 4 vCPUs (Intel Xeon).", "r²SCAN+rVV10 single point (9 atoms, 200 k-points): 27 s on 16 vCPUs (Intel Xeon).", "r²SCAN+rVV10 relaxation (9 atoms, 48 k-points, 6 steps): 8 s on 16 vCPUs (AMD EPYC).", "r²SCAN+rVV10 single point with band energies (9 atoms, 48 k-points, bands at 109 k-points): 18 s on 16 vCPUs (Intel Xeon).", "r²SCAN+rVV10 single point with band energies (9 atoms, 48 k-points, bands at 27 k-points): 18 s on 4 vCPUs (Intel Xeon).", "Together these used 18 vCPU-minutes."]}}